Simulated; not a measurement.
{"formula": "RbKSnSe3", "space_group": "P-1", "property": "refractive index and optical absorption", "method": {"name": "r²SCAN+rVV10 by independent particles, moved to HSE06's gap, without excitons, local fields, phonons or spin–orbit coupling", "program": "dft", "known_error": "In our tests on 54 crystals with direct gaps over 1.2 eV, it missed the refractive index measured below the gap by 3% on average, while Abbe numbers were about a quarter too high, and absorption near the edge was often only half the measured."}, "notes": ["The onsets share the error of HSE06's gap. In our tests on 150 semiconductors to which it gave 1 to 4 eV, HSE06 missed the measured gap by 0.3 eV on average, and was up to about 1 eV too narrow in ionic ones.", "The remaining notes are on the crystal's structure and ground state.", "The gap in r²SCAN+rVV10 is typically 20 to 30% too narrow, by our tests."], "caution": "Some of these results are doubtful; see the notes after them.", "values": {"refractive_index_at_long_wavelengths": 2.15, "electronic_permittivity": 4.6, "refractive_index_at_589_nm": 2.3, "refractive_index_at_589_nm_by_polarisation": {"at 27° from a": 2.22, "at 35° from b": 2.33, "at 48° from c": 2.35}, "birefringence_at_long_wavelengths": 0.111, "birefringence_at_589_nm": 0.122, "abbe_number": null, "onset_of_direct_absorption_at_1_per_μm_eV": 2.69, "onset_above_band_gap_eV": 0.05, "onset_of_direct_absorption_at_10_per_μm_eV": 3.05, "direct_absorption_at_589_nm_per_μm": 0, "efficiency_of_an_ideal_solar_cell_0.5_μm_thick_by_direct_absorption_percent": 8.8}, "structure": {"cell": {"a": 6.997, "b": 7.727, "c": 8.654, "alpha": 75.77, "beta": 74.21, "gamma": 66.92}, "sites": [["Rb", "2i", 0.1409, 0.4703, 0.1874], ["K", "2i", 0.3999, 0.7939, 0.3864], ["Sn", "2i", 0.1487, 0.9339, 0.8072], ["Se", "2i", 0.1404, 0.1828, 0.5641], ["Se", "2i", 0.2324, 0.0429, 0.0378], ["Se", "2i", 0.3504, 0.5965, 0.7767]], "relaxed_in": "r²SCAN+rVV10", "starting_structure": "a calculated one from the Open Quantum Materials Database"}, "ground_state": {"method": "r²SCAN+rVV10", "program": "dft", "energy_above_hull_meV_per_atom": 2, "magnetic_order": "none"}, "notes_on_the_results": {"notes": ["Every transition is moved up by 0.52 eV, which makes the least direct gap 2.64 eV, as in HSE06. That is also its band gap.", "The transition across r²SCAN+rVV10's least direct gap, at Γ, is allowed: its Kane energy 2|p|²/m is 1.63 eV, as a mean over polarisations.", "Some polarisation reaches 1 per μm at 2.64 eV, and at 2.90 eV all of them do, a spread of 0.26 eV. The first polarisation lies at 6° from a and the last at 43° from b, 87° apart.", "Up to 10 eV, the mean ε₂, smoothed by 0.1 eV, has 5 peaks, of which the lowest in energy and the most prominent are 2.9 at 3.5 eV, 3.9 at 4.4 eV, 7.4 at 6.2 eV and 6.1 at 7.4 eV.", "The mean index rises by 0.1773 from 656 to 486 nm, for an Abbe number of 7.3, which doesn't count, since the crystal absorbs at or near those wavelengths.", "Sunlight (AM1.5G) offers 4.6 mA/cm² above the band gap of 2.64 eV, of which a film 500 nm thick on a mirror, with no reflection at its front, absorbs 4.1. With only the radiative loss of a perfect absorber with that gap, a film's efficiency would be 8.8%.", "Spin–orbit coupling, which is left out, narrows the least direct gap by 0.06 eV, and may move the onsets by as much."]}, "run_times": {"this_property": ["HSE06 single point with band energies (12 atoms, 36 k-points, bands at 7 k-points): 42 s on 32 vCPUs (Intel Xeon).", "r²SCAN+rVV10 single point with independent-particle optics (12 atoms, 48 k-points, 151 bands, k·p interpolation between the k-points): 35 s on 16 vCPUs (Intel Xeon).", "r²SCAN+rVV10 single point with independent-particle optics (12 atoms, 48 k-points, 1 k-point for the optics, 25 empty bands): 14 s on 16 vCPUs (Intel Xeon).", "Together these used 35 vCPU-minutes."]}}